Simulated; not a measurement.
{"material": "amorphous Al₀.₉Sc₀.₁O₁.₅ on GaN", "family": "amorphous insulators on GaN and silicon carbide", "design": {"channel": "GaN", "host": "Al", "guest": "Sc", "share": 0.1, "nitrogen": 0}, "what": "one periodic stack of amorphous Al₀.₉Sc₀.₁O₁.₅ and GaN(0001), with two interfaces", "formula": "Al45Ga120Sc5H18N120O84", "method": "Quenched from the melt with the learned potential PET-MAD, and partly relaxed in r²SCAN with the channel's inner planes held. The barriers use this stack's line-up, HSE06 edges for the channel, and dielectric-dependent PBE0 edges for the vibrating glass. The channel is two mirrored halves, whose backs are capped with hydrogen and face each other across a gap.", "check_against_measurements": {"summary": "Barriers for holes were compared with 18 photoemission values from three groups, mostly of simple oxides on GaN. A change of insulator within one group's values was 0.63 eV off, against 1.03 eV for predicting no change, but among the metal oxides alone it was hardly better than predicting no change. Barriers for electrons failed the same check (1.6 eV off, no better than no change), and oxynitrides, the interface's own dipole and the other properties are unchecked.", "properties": {"barrier for holes": {"bar": "missed, with an error in a change of 0.63 eV, where 0.5 was allowed and predicting no change gives 1.03", "least_change_taken_as_resolved": "0.65 eV"}}, "failed": {"barrier for electrons": "an error in a change of 1.63 eV, against a bar of 0.50 and 1.60 for predicting no change"}}, "known_limit": "Against 12 measured cases on GaN and SiC, ten of this method's conduction edges were within about 0.8 eV, as often high as low. MgO's was about 3 eV too low, and that of an oxide of Al and Ti 1.5 eV too high. So a change in the barrier for electrons between insulators was no better than predicting none.", "caveats": ["By our own rule, a cell is partly crystallised if its cations' strongest Bragg peak is over half a perfect crystal's. Glassy ones have 0.15 to 0.4 of it, and some lie between.", "The hybrid's gaps of these glasses can miss those of real films by about 2 eV either way. Silica's is 9.9 eV against a measured 8.9 (Afanas'ev and Stesmans, 2000), and MgO's barriers on GaN are 2.3 eV for holes and 0.1 for electrons, against a measured 1.2 and 2.8 (Supardan and colleagues, 2019)."], "against_photoemission": "This very pair wasn't compared. In the check's Al₂O₃ on GaN, the insulator's conduction edge over the channel's valence edge is 0.13 eV above the median of 3 series of measurements (whose values span 0.8 eV), and the barrier for holes is within 0.1 eV of the median of 2 series of measurements (whose values span 0.8 eV). This design may miss by another amount.", "quench_ps": 13.8, "partly_crystallised": false, "strongest_bragg_peak_of_the_cations": 0.311, "barriers_ev": {"electrons": 2.215, "holes": 1.631}, "r2scan_gap_at_one_k_point_ev": 2.16, "largest_force_left_ev_angstrom": 0.183, "structure_from_learned_potential": {"lattice_angstrom": [[9.567, 5.524, 0.0], [-9.567, 5.524, 0.0], [0.0, 0.0, 45.935]], "sites_fractional": [["Ga", 0.004, 0.4959, 0.6118], ["Ga", 0.1714, 0.8279, 0.6118], ["Ga", 0.9984, 0.9978, 0.6117], ["Ga", 0.1584, 0.3209, 0.6122], ["Ga", 0.3325, 0.6643, 0.6087], ["Ga", 0.327, 0.1555, 0.6121], ["Ga", 0.4974, 0.4945, 0.608], ["Ga", 0.666, 0.8322, 0.6091], ["Ga", 0.4969, 0.0004, 0.6109], ["Ga", 0.6664, 0.3324, 0.6073], ["Ga", 0.8349, 0.666, 0.6085], ["Ga", 0.834, 0.1695, 0.6135], ["N", 0.166, 0.6625, 0.5959], ["N", 0.331, 0.9953, 0.5962], ["N", 0.1651, 0.1596, 0.5967], ["N", 0.3278, 0.4919, 0.5974], ["N", 0.5003, 0.8344, 0.5969], ["N", 0.4935, 0.3253, 0.5968], ["N", 0.6656, 0.6642, 0.5953], ["N", 0.833, 0.0012, 0.5982], ["N", 0.6668, 0.1645, 0.5966], ["N", 0.8375, 0.4997, 0.5968], ["N", 0.004, 0.8325, 0.598], ["N", 0.9978, 0.3289, 0.5968], ["Ga", 0.166, 0.6663, 0.554], ["Ga", 0.3329, 0.9995, 0.5543], ["Ga", 0.1668, 0.1659, 0.5545], ["Ga", 0.3314, 0.4981, 0.5543], ["Ga", 0.5001, 0.8342, 0.5541], ["Ga", 0.4981, 0.3312, 0.5539], ["Ga", 0.6667, 0.6666, 0.5533], ["Ga", 0.8342, 0.0015, 0.5548], ["Ga", 0.6672, 0.1655, 0.5543], ["Ga", 0.8351, 0.5003, 0.554], ["Ga", 0.0018, 0.8343, 0.5547], ["Ga", 0.9996, 0.3326, 0.5547], ["N", 0.0, 0.5, 0.5403], ["N", 0.1667, 0.8333, 0.5403], ["N", 0.0, 0.0, 0.5403], ["N", 0.1667, 0.3333, 0.5403], ["N", 0.3333, 0.6667, 0.5403], ["N", 0.3333, 0.1667, 0.5403], ["N", 0.5, 0.5, 0.5403], ["N", 0.6667, 0.8333, 0.5403], ["N", 0.5, 0.0, 0.5403], ["N", 0.6667, 0.3333, 0.5403], ["N", 0.8333, 0.6667, 0.5403], ["N", 0.8333, 0.1667, 0.5403], ["Ga", 0.0, 0.5, 0.4977], ["Ga", 0.1667, 0.8333, 0.4977], ["Ga", 0.0, 0.0, 0.4977], ["Ga", 0.1667, 0.3333, 0.4977], ["Ga", 0.3333, 0.6667, 0.4977], ["Ga", 0.3333, 0.1667, 0.4977], ["Ga", 0.5, 0.5, 0.4977], ["Ga", 0.6667, 0.8333, 0.4977], ["Ga", 0.5, 0.0, 0.4977], ["Ga", 0.6667, 0.3333, 0.4977], ["Ga", 0.8333, 0.6667, 0.4977], ["Ga", 0.8333, 0.1667, 0.4977], ["N", 0.1667, 0.6667, 0.4838], ["N", 0.3333, 1.0, 0.4838], ["N", 0.1667, 0.1667, 0.4838], ["N", 0.3333, 0.5, 0.4838], ["N", 0.5, 0.8333, 0.4838], ["N", 0.5, 0.3333, 0.4838], ["N", 0.6667, 0.6667, 0.4838], ["N", 0.8333, 1.0, 0.4838], ["N", 0.6667, 0.1667, 0.4838], ["N", 0.8333, 0.5, 0.4838], ["N", 0.0, 0.8333, 0.4838], ["N", 1.0, 0.3333, 0.4838], ["Ga", 0.1667, 0.6667, 0.4412], ["Ga", 0.3333, 1.0, 0.4412], ["Ga", 0.1667, 0.1667, 0.4412], ["Ga", 0.3333, 0.5, 0.4412], ["Ga", 0.5, 0.8333, 0.4412], ["Ga", 0.5, 0.3333, 0.4412], ["Ga", 0.6667, 0.6667, 0.4412], ["Ga", 0.8333, 1.0, 0.4412], ["Ga", 0.6667, 0.1667, 0.4412], ["Ga", 0.8333, 0.5, 0.4412], ["Ga", 0.0, 0.8333, 0.4412], ["Ga", 1.0, 0.3333, 0.4412], ["N", 0.0, 0.5, 0.4273], ["N", 0.1667, 0.8333, 0.4273], ["N", 0.0, 0.0, 0.4273], ["N", 0.1667, 0.3333, 0.4273], ["N", 0.3333, 0.6667, 0.4273], ["N", 0.3333, 0.1667, 0.4273], ["N", 0.5, 0.5, 0.4273], ["N", 0.6667, 0.8333, 0.4273], ["N", 0.5, 0.0, 0.4273], ["N", 0.6667, 0.3333, 0.4273], ["N", 0.8333, 0.6667, 0.4273], ["N", 0.8333, 0.1667, 0.4273], ["Ga", 0.0, 0.5, 0.3847], ["Ga", 0.1667, 0.8333, 0.3847], ["Ga", 0.0, 0.0, 0.3847], ["Ga", 0.1667, 0.3333, 0.3847], ["Ga", 0.3333, 0.6667, 0.3847], ["Ga", 0.3333, 0.1667, 0.3847], ["Ga", 0.5, 0.5, 0.3847], ["Ga", 0.6667, 0.8333, 0.3847], ["Ga", 0.5, 0.0, 0.3847], ["Ga", 0.6667, 0.3333, 0.3847], ["Ga", 0.8333, 0.6667, 0.3847], ["Ga", 0.8333, 0.1667, 0.3847], ["N", 0.1667, 0.6667, 0.3707], ["N", 0.3333, 1.0, 0.3707], ["N", 0.1667, 0.1667, 0.3707], ["N", 0.3333, 0.5, 0.3707], ["N", 0.5, 0.8333, 0.3707], ["N", 0.5, 0.3333, 0.3707], ["N", 0.6667, 0.6667, 0.3707], ["N", 0.8333, 1.0, 0.3707], ["N", 0.6667, 0.1667, 0.3707], ["N", 0.8333, 0.5, 0.3707], ["N", 0.0, 0.8333, 0.3707], ["N", 1.0, 0.3333, 0.3707], ["H", 0.3333, 1.0, 0.3485], ["H", 0.1667, 0.1667, 0.3485], ["H", 0.3333, 0.5, 0.3485], ["H", 0.5, 0.8333, 0.3485], ["H", 0.6667, 0.6667, 0.3485], ["H", 0.6667, 0.1667, 0.3485], ["H", 0.8333, 0.5, 0.3485], ["H", 0.0, 0.8333, 0.3485], ["H", 1.0, 0.3333, 0.3485], ["Ga", 0.0077, 0.5019, 0.0021], ["Ga", 0.1753, 0.8434, 0.9992], ["Ga", 0.0053, 0.0026, 0.9999], ["Ga", 0.1784, 0.3315, 0.0016], ["Ga", 0.3402, 0.6702, 0.0037], ["Ga", 0.3487, 0.1743, 0.0026], ["Ga", 0.5151, 0.504, 0.9991], ["Ga", 0.6661, 0.8321, 0.9995], ["Ga", 0.501, 0.9997, 0.9981], ["Ga", 0.6747, 0.3371, 0.9996], ["Ga", 0.8424, 0.6783, 0.998], ["Ga", 0.8398, 0.1661, 0.9994], ["N", 0.1714, 0.6727, 0.0139], ["N", 0.3415, 0.0034, 0.0148], ["N", 0.1749, 0.1659, 0.0143], ["N", 0.3443, 0.5022, 0.0142], ["N", 0.5057, 0.8385, 0.0145], ["N", 0.5135, 0.3415, 0.0156], ["N", 0.6748, 0.673, 0.0142], ["N", 0.8348, 0.999, 0.0129], ["N", 0.6715, 0.1661, 0.0123], ["N", 0.8413, 0.5078, 0.0126], ["N", 0.0078, 0.8386, 0.0141], ["N", 0.0072, 0.3316, 0.0144], ["Ga", 0.1669, 0.6682, 0.0568], ["Ga", 0.3344, 0.9998, 0.0567], ["Ga", 0.1675, 0.166, 0.0569], ["Ga", 0.3355, 0.4999, 0.0568], ["Ga", 0.5018, 0.8353, 0.0569], ["Ga", 0.5022, 0.3352, 0.0572], ["Ga", 0.6678, 0.6674, 0.0563], ["Ga", 0.8332, 0.9995, 0.0561], ["Ga", 0.6666, 0.1661, 0.0557], ["Ga", 0.8336, 0.5016, 0.056], ["Ga", 0.0008, 0.8335, 0.0562], ["Ga", 0.0005, 0.3324, 0.0569], ["N", 0.0, 0.5, 0.0705], ["N", 0.1667, 0.8333, 0.0705], ["N", 0.0, 0.0, 0.0705], ["N", 0.1667, 0.3333, 0.0705], ["N", 0.3333, 0.6667, 0.0705], ["N", 0.3333, 0.1667, 0.0705], ["N", 0.5, 0.5, 0.0705], ["N", 0.6667, 0.8333, 0.0705], ["N", 0.5, 0.0, 0.0705], ["N", 0.6667, 0.3333, 0.0705], ["N", 0.8333, 0.6667, 0.0705], ["N", 0.8333, 0.1667, 0.0705], ["Ga", 0.0, 0.5, 0.1131], ["Ga", 0.1667, 0.8333, 0.1131], ["Ga", 0.0, 0.0, 0.1131], ["Ga", 0.1667, 0.3333, 0.1131], ["Ga", 0.3333, 0.6667, 0.1131], ["Ga", 0.3333, 0.1667, 0.1131], ["Ga", 0.5, 0.5, 0.1131], ["Ga", 0.6667, 0.8333, 0.1131], ["Ga", 0.5, 0.0, 0.1131], ["Ga", 0.6667, 0.3333, 0.1131], ["Ga", 0.8333, 0.6667, 0.1131], ["Ga", 0.8333, 0.1667, 0.1131], ["N", 0.1667, 0.6667, 0.127], ["N", 0.3333, 1.0, 0.127], ["N", 0.1667, 0.1667, 0.127], ["N", 0.3333, 0.5, 0.127], ["N", 0.5, 0.8333, 0.127], ["N", 0.5, 0.3333, 0.127], ["N", 0.6667, 0.6667, 0.127], ["N", 0.8333, 1.0, 0.127], ["N", 0.6667, 0.1667, 0.127], ["N", 0.8333, 0.5, 0.127], ["N", 0.0, 0.8333, 0.127], ["N", 1.0, 0.3333, 0.127], ["Ga", 0.1667, 0.6667, 0.1696], ["Ga", 0.3333, 1.0, 0.1696], ["Ga", 0.1667, 0.1667, 0.1696], ["Ga", 0.3333, 0.5, 0.1696], ["Ga", 0.5, 0.8333, 0.1696], ["Ga", 0.5, 0.3333, 0.1696], ["Ga", 0.6667, 0.6667, 0.1696], ["Ga", 0.8333, 1.0, 0.1696], ["Ga", 0.6667, 0.1667, 0.1696], ["Ga", 0.8333, 0.5, 0.1696], ["Ga", 0.0, 0.8333, 0.1696], ["Ga", 1.0, 0.3333, 0.1696], ["N", 0.0, 0.5, 0.1836], ["N", 0.1667, 0.8333, 0.1836], ["N", 0.0, 0.0, 0.1836], ["N", 0.1667, 0.3333, 0.1836], ["N", 0.3333, 0.6667, 0.1836], ["N", 0.3333, 0.1667, 0.1836], ["N", 0.5, 0.5, 0.1836], ["N", 0.6667, 0.8333, 0.1836], ["N", 0.5, 0.0, 0.1836], ["N", 0.6667, 0.3333, 0.1836], ["N", 0.8333, 0.6667, 0.1836], ["N", 0.8333, 0.1667, 0.1836], ["Ga", 0.0, 0.5, 0.2262], ["Ga", 0.1667, 0.8333, 0.2262], ["Ga", 0.0, 0.0, 0.2262], ["Ga", 0.1667, 0.3333, 0.2262], ["Ga", 0.3333, 0.6667, 0.2262], ["Ga", 0.3333, 0.1667, 0.2262], ["Ga", 0.5, 0.5, 0.2262], ["Ga", 0.6667, 0.8333, 0.2262], ["Ga", 0.5, 0.0, 0.2262], ["Ga", 0.6667, 0.3333, 0.2262], ["Ga", 0.8333, 0.6667, 0.2262], ["Ga", 0.8333, 0.1667, 0.2262], ["N", 0.1667, 0.6667, 0.2401], ["N", 0.3333, 1.0, 0.2401], ["N", 0.1667, 0.1667, 0.2401], ["N", 0.3333, 0.5, 0.2401], ["N", 0.5, 0.8333, 0.2401], ["N", 0.5, 0.3333, 0.2401], ["N", 0.6667, 0.6667, 0.2401], ["N", 0.8333, 1.0, 0.2401], ["N", 0.6667, 0.1667, 0.2401], ["N", 0.8333, 0.5, 0.2401], ["N", 0.0, 0.8333, 0.2401], ["N", 1.0, 0.3333, 0.2401], ["H", 0.3333, 1.0, 0.2623], ["H", 0.1667, 0.1667, 0.2623], ["H", 0.3333, 0.5, 0.2623], ["H", 0.5, 0.8333, 0.2623], ["H", 0.6667, 0.6667, 0.2623], ["H", 0.6667, 0.1667, 0.2623], ["H", 0.8333, 0.5, 0.2623], ["H", 0.0, 0.8333, 0.2623], ["H", 1.0, 0.3333, 0.2623], ["Al", 0.8825, 0.8477, 0.8214], ["O", 0.4006, 0.9575, 0.7034], ["O", 0.2053, 0.0768, 0.9258], ["O", 0.6754, 0.267, 0.8687], ["Al", 0.6647, 0.3359, 0.7765], ["Al", 0.5489, 0.3333, 0.9385], ["Al", 0.5449, 0.4997, 0.8932], ["O", 0.6732, 0.966, 0.7244], ["O", 0.4865, 0.1548, 0.9177], ["Al", 0.306, 0.5958, 0.8827], ["O", 0.4928, 0.6494, 0.6989], ["O", 0.6931, 0.4973, 0.6981], ["O", 0.7008, 0.4598, 0.7479], ["O", 0.6383, 0.8841, 0.7813], ["O", 0.2513, 0.0466, 0.8106], ["Sc", 0.9956, 0.647, 0.785], ["O", 0.2153, 0.8119, 0.6505], ["Al", 0.5079, 0.1647, 0.8797], ["Al", 0.1356, 0.0994, 0.6716], ["Al", 0.0021, 0.2149, 0.8144], ["O", 0.1925, 0.3193, 0.8217], ["O", 0.4491, 0.964, 0.7554], ["O", 0.7217, 0.2413, 0.7497], ["O", 0.2781, 0.4288, 0.7424], ["O", 0.5043, 0.1988, 0.7849], ["O", 0.1274, 0.4831, 0.8672], ["O", 0.4318, 0.775, 0.906], ["O", 0.4113, 0.2005, 0.9649], ["O", 0.5204, 0.5119, 0.6493], ["Al", 0.3445, 0.0461, 0.9422], ["O", 0.9174, 0.5556, 0.8657], ["O", 0.7709, 0.7795, 0.7018], ["O", 0.6613, 0.804, 0.6501], ["O", 0.4215, 0.6425, 0.7895], ["Al", 0.0537, 0.3738, 0.8973], ["O", 0.1708, 0.7063, 0.7028], ["O", 0.3514, 0.8664, 0.8031], ["O", 0.9109, 0.4389, 0.7086], ["O", 0.8478, 0.9494, 0.913], ["O", 0.7053, 0.3346, 0.9594], ["Al", 0.0693, 0.9037, 0.7305], ["O", 0.1554, 0.2096, 0.7], ["O", 0.4783, 0.4369, 0.8066], ["O", 0.9953, 0.8236, 0.7982], ["O", 0.1752, 0.2046, 0.7707], ["Al", 0.1064, 0.022, 0.7845], ["O", 0.1474, 0.9608, 0.695], ["O", 0.4578, 0.9539, 0.9582], ["O", 0.9312, 0.2939, 0.8358], ["O", 0.2049, 0.5101, 0.9152], ["Al", 0.3616, 0.03, 0.7815], ["O", 0.1845, 0.8967, 0.9605], ["O", 0.3561, 0.6681, 0.6491], ["O", 0.918, 0.2082, 0.7803], ["Al", 0.9088, 0.3137, 0.7515], ["O", 0.2105, 0.3496, 0.9611], ["O", 0.091, 0.6053, 0.8179], ["O", 0.0164, 0.7933, 0.9087], ["O", 0.6636, 0.3465, 0.648], ["O", 0.6552, 0.8839, 0.8653], ["Al", 0.7516, 0.6257, 0.7279], ["O", 0.6336, 0.2038, 0.6998], ["Sc", 0.3683, 0.3531, 0.8452], ["Al", 0.6269, 0.7874, 0.72], ["O", 0.3287, 0.6597, 0.9632], ["Al", 0.6883, 0.6839, 0.9443], ["Al", 0.3037, 0.9701, 0.6726], ["Al", 0.6518, 0.5167, 0.8217], ["O", 0.8546, 0.1768, 0.9571], ["Al", 0.8193, 0.8153, 0.6653], ["O", 0.8572, 0.7429, 0.9597], ["O", 0.1612, 0.7288, 0.7554], ["O", 0.0498, 0.5003, 0.6503], ["Al", 0.4987, 0.6543, 0.6614], ["Al", 0.6028, 0.7087, 0.7854], ["O", 0.4387, 0.9947, 0.8633], ["Al", 0.237, 0.2518, 0.929], ["Al", 0.7319, 0.3717, 0.7176], ["O", 0.3975, 0.7315, 0.7384], ["O", 0.593, 0.4727, 0.8575], ["O", 0.6541, 0.6769, 0.9063], ["Sc", 0.3109, 0.4145, 0.7859], ["O", 0.0041, 0.0243, 0.9601], ["O", 0.5826, 0.512, 0.9614], ["O", 0.6514, 0.6886, 0.7491], ["Al", 0.03, 0.6012, 0.7278], ["Al", 0.9962, 0.4683, 0.843], ["O", 0.2098, 0.9851, 0.7569], ["O", 0.8802, 0.811, 0.8595], ["Al", 0.046, 0.9022, 0.9382], ["Al", 0.2428, 0.7522, 0.8309], ["Al", 0.7589, 0.8365, 0.8847], ["O", 0.7634, 0.4695, 0.8037], ["O", 0.9712, 0.9666, 0.6529], ["Al", 0.9292, 0.0915, 0.9349], ["O", 0.0217, 0.4682, 0.9622], ["Al", 0.194, 0.6423, 0.6683], ["Al", 0.467, 0.8062, 0.9436], ["O", 0.2809, 0.1043, 0.6515], ["O", 0.3506, 0.722, 0.8539], ["Al", 0.7797, 0.4168, 0.8871], ["O", 0.6715, 0.4482, 0.9106], ["O", 0.4139, 0.3618, 0.9183], ["O", 0.6168, 0.7937, 0.9589], ["O", 0.0682, 0.2326, 0.9133], ["Al", 0.4461, 0.8151, 0.7771], ["O", 0.9771, 0.4863, 0.761], ["O", 0.4962, 0.0452, 0.6499], ["O", 0.959, 0.0293, 0.8106], ["Al", 0.1928, 0.4981, 0.9516], ["Al", 0.3315, 0.569, 0.7192], ["Al", 0.1424, 0.2488, 0.7356], ["O", 0.8116, 0.6624, 0.6492], ["Al", 0.5702, 0.0559, 0.725], ["Al", 0.9965, 0.7474, 0.8731], ["O", 0.7135, 0.6997, 0.8118], ["Al", 0.3011, 0.8227, 0.7299], ["O", 0.3921, 0.5002, 0.8752], ["O", 0.2045, 0.505, 0.692], ["Sc", 0.0306, 0.3264, 0.6807], ["Al", 0.6544, 0.1889, 0.6625], ["Al", 0.4949, 0.8692, 0.8711], ["O", 0.1099, 0.2496, 0.6492], ["Sc", 0.8262, 0.0218, 0.7602], ["Al", 0.2929, 0.0139, 0.8456], ["O", 0.8942, 0.3659, 0.9091], ["O", 0.1613, 0.8343, 0.8525], ["O", 0.9411, 0.7083, 0.7327], ["O", 0.3648, 0.1796, 0.8627], ["O", 0.8133, 0.1951, 0.6531], ["O", 0.9703, 0.9699, 0.7499], ["Al", 0.6691, 0.4986, 0.6617], ["O", 0.9793, 0.244, 0.7267], ["Al", 0.8561, 0.3355, 0.9463]]}, "structure_after_r2scan": {"lattice_angstrom": [[9.567, 5.524, 0.0], [-9.567, 5.524, 0.0], [0.0, 0.0, 45.935]], "sites_fractional": [["Ga", 0.0002, 0.4953, 0.6113], ["Ga", 0.1672, 0.8275, 0.6115], ["Ga", 0.9934, 0.9966, 0.6119], ["Ga", 0.1559, 0.3209, 0.6124], ["Ga", 0.3287, 0.6646, 0.6089], ["Ga", 0.3204, 0.1518, 0.6139], ["Ga", 0.4939, 0.4955, 0.6091], ["Ga", 0.6613, 0.8309, 0.6093], ["Ga", 0.4989, 0.0021, 0.6115], ["Ga", 0.6624, 0.3314, 0.6082], ["Ga", 0.831, 0.665, 0.6092], ["Ga", 0.8307, 0.1706, 0.6139], ["N", 0.163, 0.6627, 0.5958], ["N", 0.3298, 0.9959, 0.5971], ["N", 0.1616, 0.1584, 0.5972], ["N", 0.325, 0.4924, 0.5976], ["N", 0.4969, 0.8337, 0.5967], ["N", 0.4887, 0.3245, 0.5979], ["N", 0.6625, 0.6635, 0.5955], ["N", 0.8289, 0.0011, 0.5984], ["N", 0.667, 0.1674, 0.5962], ["N", 0.8335, 0.4992, 0.597], ["N", 0.9996, 0.832, 0.598], ["N", 0.9959, 0.3285, 0.5968], ["Ga", 0.1658, 0.6663, 0.554], ["Ga", 0.3331, 0.0, 0.5548], ["Ga", 0.1666, 0.1658, 0.5549], ["Ga", 0.3312, 0.4982, 0.5546], ["Ga", 0.4997, 0.8343, 0.5542], ["Ga", 0.4972, 0.331, 0.5546], ["Ga", 0.6663, 0.6665, 0.5536], ["Ga", 0.8334, 0.0016, 0.555], ["Ga", 0.6675, 0.1662, 0.5543], ["Ga", 0.8344, 0.5002, 0.5543], ["Ga", 0.0009, 0.834, 0.5548], ["Ga", 0.9992, 0.3323, 0.5548], ["N", 0.0, 0.5, 0.5403], ["N", 0.1667, 0.8333, 0.5403], ["N", 0.0, 0.0, 0.5403], ["N", 0.1667, 0.3333, 0.5403], ["N", 0.3333, 0.6667, 0.5403], ["N", 0.3333, 0.1667, 0.5403], ["N", 0.5, 0.5, 0.5403], ["N", 0.6667, 0.8333, 0.5403], ["N", 0.5, 0.0, 0.5403], ["N", 0.6667, 0.3333, 0.5403], ["N", 0.8333, 0.6667, 0.5403], ["N", 0.8333, 0.1667, 0.5403], ["Ga", 0.0, 0.5, 0.4977], ["Ga", 0.1667, 0.8333, 0.4977], ["Ga", 0.0, 0.0, 0.4977], ["Ga", 0.1667, 0.3333, 0.4977], ["Ga", 0.3333, 0.6667, 0.4977], ["Ga", 0.3333, 0.1667, 0.4977], ["Ga", 0.5, 0.5, 0.4977], ["Ga", 0.6667, 0.8333, 0.4977], ["Ga", 0.5, 0.0, 0.4977], ["Ga", 0.6667, 0.3333, 0.4977], ["Ga", 0.8333, 0.6667, 0.4977], ["Ga", 0.8333, 0.1667, 0.4977], ["N", 0.1667, 0.6667, 0.4838], ["N", 0.3333, 1.0, 0.4838], ["N", 0.1667, 0.1667, 0.4838], ["N", 0.3333, 0.5, 0.4838], ["N", 0.5, 0.8333, 0.4838], ["N", 0.5, 0.3333, 0.4838], ["N", 0.6667, 0.6667, 0.4838], ["N", 0.8333, 1.0, 0.4838], ["N", 0.6667, 0.1667, 0.4838], ["N", 0.8333, 0.5, 0.4838], ["N", 0.0, 0.8333, 0.4838], ["N", 1.0, 0.3333, 0.4838], ["Ga", 0.1667, 0.6667, 0.4412], ["Ga", 0.3333, 1.0, 0.4412], ["Ga", 0.1667, 0.1667, 0.4412], ["Ga", 0.3333, 0.5, 0.4412], ["Ga", 0.5, 0.8333, 0.4412], ["Ga", 0.5, 0.3333, 0.4412], ["Ga", 0.6667, 0.6667, 0.4412], ["Ga", 0.8333, 1.0, 0.4412], ["Ga", 0.6667, 0.1667, 0.4412], ["Ga", 0.8333, 0.5, 0.4412], ["Ga", 0.0, 0.8333, 0.4412], ["Ga", 1.0, 0.3333, 0.4412], ["N", 0.0, 0.5, 0.4273], ["N", 0.1667, 0.8333, 0.4273], ["N", 0.0, 0.0, 0.4273], ["N", 0.1667, 0.3333, 0.4273], ["N", 0.3333, 0.6667, 0.4273], ["N", 0.3333, 0.1667, 0.4273], ["N", 0.5, 0.5, 0.4273], ["N", 0.6667, 0.8333, 0.4273], ["N", 0.5, 0.0, 0.4273], ["N", 0.6667, 0.3333, 0.4273], ["N", 0.8333, 0.6667, 0.4273], ["N", 0.8333, 0.1667, 0.4273], ["Ga", 0.0, 0.5, 0.3847], ["Ga", 0.1667, 0.8333, 0.3847], ["Ga", 0.0, 0.0, 0.3847], ["Ga", 0.1667, 0.3333, 0.3847], ["Ga", 0.3333, 0.6667, 0.3847], ["Ga", 0.3333, 0.1667, 0.3847], ["Ga", 0.5, 0.5, 0.3847], ["Ga", 0.6667, 0.8333, 0.3847], ["Ga", 0.5, 0.0, 0.3847], ["Ga", 0.6667, 0.3333, 0.3847], ["Ga", 0.8333, 0.6667, 0.3847], ["Ga", 0.8333, 0.1667, 0.3847], ["N", 0.1667, 0.6667, 0.3707], ["N", 0.3333, 1.0, 0.3707], ["N", 0.1667, 0.1667, 0.3707], ["N", 0.3333, 0.5, 0.3707], ["N", 0.5, 0.8333, 0.3707], ["N", 0.5, 0.3333, 0.3707], ["N", 0.6667, 0.6667, 0.3707], ["N", 0.8333, 1.0, 0.3707], ["N", 0.6667, 0.1667, 0.3707], ["N", 0.8333, 0.5, 0.3707], ["N", 0.0, 0.8333, 0.3707], ["N", 1.0, 0.3333, 0.3707], ["H", 0.3333, 1.0, 0.3485], ["H", 0.1667, 0.1667, 0.3485], ["H", 0.3333, 0.5, 0.3485], ["H", 0.5, 0.8333, 0.3485], ["H", 0.6667, 0.6667, 0.3485], ["H", 0.6667, 0.1667, 0.3485], ["H", 0.8333, 0.5, 0.3485], ["H", 0.0, 0.8333, 0.3485], ["H", 1.0, 0.3333, 0.3485], ["Ga", 0.0042, 0.5028, 0.0012], ["Ga", 0.1723, 0.8481, 0.9976], ["Ga", 0.001, 0.0042, 0.0005], ["Ga", 0.1733, 0.3315, 0.0006], ["Ga", 0.3351, 0.6687, 0.0023], ["Ga", 0.3442, 0.1748, 0.0025], ["Ga", 0.5109, 0.5033, 0.9993], ["Ga", 0.6618, 0.8315, 0.9994], ["Ga", 0.4986, 0.9978, 0.9978], ["Ga", 0.6707, 0.3365, 0.9993], ["Ga", 0.8394, 0.6791, 0.9979], ["Ga", 0.8352, 0.1667, 0.9989], ["N", 0.1682, 0.6748, 0.0129], ["N", 0.339, 0.0042, 0.0143], ["N", 0.1717, 0.1677, 0.0145], ["N", 0.3399, 0.5015, 0.0136], ["N", 0.5007, 0.8349, 0.0146], ["N", 0.5105, 0.3411, 0.0155], ["N", 0.6717, 0.6725, 0.0141], ["N", 0.8298, 0.9997, 0.0132], ["N", 0.6682, 0.1664, 0.0124], ["N", 0.8381, 0.5078, 0.0124], ["N", 0.0049, 0.8397, 0.0138], ["N", 0.0037, 0.3326, 0.0139], ["Ga", 0.1666, 0.6688, 0.0561], ["Ga", 0.334, 0.9996, 0.0563], ["Ga", 0.1673, 0.1666, 0.0568], ["Ga", 0.3349, 0.4999, 0.0563], ["Ga", 0.5009, 0.8345, 0.0567], ["Ga", 0.502, 0.3351, 0.0571], ["Ga", 0.6675, 0.6675, 0.0562], ["Ga", 0.8322, 0.9997, 0.0561], ["Ga", 0.6662, 0.166, 0.0556], ["Ga", 0.8333, 0.5016, 0.0557], ["Ga", 0.0008, 0.8337, 0.056], ["Ga", 0.0002, 0.3325, 0.0564], ["N", 0.0, 0.5, 0.0705], ["N", 0.1667, 0.8333, 0.0705], ["N", 0.0, 0.0, 0.0705], ["N", 0.1667, 0.3333, 0.0705], ["N", 0.3333, 0.6667, 0.0705], ["N", 0.3333, 0.1667, 0.0705], ["N", 0.5, 0.5, 0.0705], ["N", 0.6667, 0.8333, 0.0705], ["N", 0.5, 0.0, 0.0705], ["N", 0.6667, 0.3333, 0.0705], ["N", 0.8333, 0.6667, 0.0705], ["N", 0.8333, 0.1667, 0.0705], ["Ga", 0.0, 0.5, 0.1131], ["Ga", 0.1667, 0.8333, 0.1131], ["Ga", 0.0, 0.0, 0.1131], ["Ga", 0.1667, 0.3333, 0.1131], ["Ga", 0.3333, 0.6667, 0.1131], ["Ga", 0.3333, 0.1667, 0.1131], ["Ga", 0.5, 0.5, 0.1131], ["Ga", 0.6667, 0.8333, 0.1131], ["Ga", 0.5, 0.0, 0.1131], ["Ga", 0.6667, 0.3333, 0.1131], ["Ga", 0.8333, 0.6667, 0.1131], ["Ga", 0.8333, 0.1667, 0.1131], ["N", 0.1667, 0.6667, 0.127], ["N", 0.3333, 1.0, 0.127], ["N", 0.1667, 0.1667, 0.127], ["N", 0.3333, 0.5, 0.127], ["N", 0.5, 0.8333, 0.127], ["N", 0.5, 0.3333, 0.127], ["N", 0.6667, 0.6667, 0.127], ["N", 0.8333, 1.0, 0.127], ["N", 0.6667, 0.1667, 0.127], ["N", 0.8333, 0.5, 0.127], ["N", 0.0, 0.8333, 0.127], ["N", 1.0, 0.3333, 0.127], ["Ga", 0.1667, 0.6667, 0.1696], ["Ga", 0.3333, 1.0, 0.1696], ["Ga", 0.1667, 0.1667, 0.1696], ["Ga", 0.3333, 0.5, 0.1696], ["Ga", 0.5, 0.8333, 0.1696], ["Ga", 0.5, 0.3333, 0.1696], ["Ga", 0.6667, 0.6667, 0.1696], ["Ga", 0.8333, 1.0, 0.1696], ["Ga", 0.6667, 0.1667, 0.1696], ["Ga", 0.8333, 0.5, 0.1696], ["Ga", 0.0, 0.8333, 0.1696], ["Ga", 1.0, 0.3333, 0.1696], ["N", 0.0, 0.5, 0.1836], ["N", 0.1667, 0.8333, 0.1836], ["N", 0.0, 0.0, 0.1836], ["N", 0.1667, 0.3333, 0.1836], ["N", 0.3333, 0.6667, 0.1836], ["N", 0.3333, 0.1667, 0.1836], ["N", 0.5, 0.5, 0.1836], ["N", 0.6667, 0.8333, 0.1836], ["N", 0.5, 0.0, 0.1836], ["N", 0.6667, 0.3333, 0.1836], ["N", 0.8333, 0.6667, 0.1836], ["N", 0.8333, 0.1667, 0.1836], ["Ga", 0.0, 0.5, 0.2262], ["Ga", 0.1667, 0.8333, 0.2262], ["Ga", 0.0, 0.0, 0.2262], ["Ga", 0.1667, 0.3333, 0.2262], ["Ga", 0.3333, 0.6667, 0.2262], ["Ga", 0.3333, 0.1667, 0.2262], ["Ga", 0.5, 0.5, 0.2262], ["Ga", 0.6667, 0.8333, 0.2262], ["Ga", 0.5, 0.0, 0.2262], ["Ga", 0.6667, 0.3333, 0.2262], ["Ga", 0.8333, 0.6667, 0.2262], ["Ga", 0.8333, 0.1667, 0.2262], ["N", 0.1667, 0.6667, 0.2401], ["N", 0.3333, 1.0, 0.2401], ["N", 0.1667, 0.1667, 0.2401], ["N", 0.3333, 0.5, 0.2401], ["N", 0.5, 0.8333, 0.2401], ["N", 0.5, 0.3333, 0.2401], ["N", 0.6667, 0.6667, 0.2401], ["N", 0.8333, 1.0, 0.2401], ["N", 0.6667, 0.1667, 0.2401], ["N", 0.8333, 0.5, 0.2401], ["N", 0.0, 0.8333, 0.2401], ["N", 1.0, 0.3333, 0.2401], ["H", 0.3333, 1.0, 0.2623], ["H", 0.1667, 0.1667, 0.2623], ["H", 0.3333, 0.5, 0.2623], ["H", 0.5, 0.8333, 0.2623], ["H", 0.6667, 0.6667, 0.2623], ["H", 0.6667, 0.1667, 0.2623], ["H", 0.8333, 0.5, 0.2623], ["H", 0.0, 0.8333, 0.2623], ["H", 1.0, 0.3333, 0.2623], ["Al", 0.8725, 0.8598, 0.8232], ["O", 0.3713, 0.9526, 0.7016], ["O", 0.182, 0.09, 0.9236], ["O", 0.6652, 0.2701, 0.8685], ["Al", 0.6446, 0.3424, 0.7786], ["Al", 0.535, 0.3372, 0.9386], ["Al", 0.5338, 0.5041, 0.8929], ["O", 0.6499, 0.9661, 0.723], ["O", 0.4678, 0.1558, 0.9178], ["Al", 0.303, 0.6066, 0.8829], ["O", 0.4742, 0.6649, 0.7007], ["O", 0.6661, 0.4896, 0.6993], ["O", 0.6591, 0.4515, 0.749], ["O", 0.6245, 0.8981, 0.7802], ["O", 0.2377, 0.0563, 0.813], ["Sc", 0.9703, 0.655, 0.7859], ["O", 0.1923, 0.8066, 0.6508], ["Al", 0.4988, 0.1677, 0.8801], ["Al", 0.114, 0.104, 0.6732], ["Al", 0.0017, 0.2293, 0.8219], ["O", 0.1901, 0.3366, 0.8248], ["O", 0.4276, 0.9702, 0.754], ["O", 0.7284, 0.2729, 0.7547], ["O", 0.2654, 0.4304, 0.7429], ["O", 0.4935, 0.1994, 0.7888], ["O", 0.1249, 0.5426, 0.8715], ["O", 0.4192, 0.7716, 0.9058], ["O", 0.3957, 0.2066, 0.9643], ["O", 0.5116, 0.5155, 0.6505], ["Al", 0.314, 0.0616, 0.9398], ["O", 0.8957, 0.5621, 0.8649], ["O", 0.7518, 0.7751, 0.7013], ["O", 0.6509, 0.8028, 0.65], ["O", 0.4109, 0.6549, 0.7901], ["Al", 0.035, 0.3713, 0.8911], ["O", 0.1475, 0.7066, 0.7019], ["O", 0.3294, 0.8686, 0.8021], ["O", 0.8889, 0.4479, 0.7077], ["O", 0.8561, 0.9394, 0.9161], ["O", 0.6949, 0.3354, 0.9589], ["Al", 0.0517, 0.8971, 0.737], ["O", 0.1105, 0.2061, 0.7017], ["O", 0.4716, 0.4483, 0.806], ["O", 0.9833, 0.8352, 0.7993], ["O", 0.1507, 0.2188, 0.7746], ["Al", 0.0976, 0.0412, 0.7881], ["O", 0.1147, 0.9576, 0.6986], ["O", 0.4636, 0.9484, 0.9593], ["O", 0.9593, 0.3126, 0.8517], ["O", 0.2024, 0.4822, 0.9126], ["Al", 0.3447, 0.0392, 0.7826], ["O", 0.1734, 0.9117, 0.9595], ["O", 0.344, 0.6681, 0.6494], ["O", 0.9077, 0.2394, 0.7915], ["Al", 0.9073, 0.3354, 0.7605], ["O", 0.1914, 0.3462, 0.9601], ["O", 0.0765, 0.6086, 0.8172], ["O", 0.0113, 0.7957, 0.909], ["O", 0.66, 0.3491, 0.6489], ["O", 0.6569, 0.9009, 0.8694], ["Al", 0.7154, 0.6139, 0.7291], ["O", 0.6224, 0.2011, 0.702], ["Sc", 0.3661, 0.3578, 0.8453], ["Al", 0.6239, 0.7973, 0.7198], ["O", 0.3175, 0.653, 0.9617], ["Al", 0.6796, 0.681, 0.9444], ["Al", 0.2463, 0.9484, 0.6763], ["Al", 0.6439, 0.5339, 0.8218], ["O", 0.8439, 0.1788, 0.9565], ["Al", 0.8085, 0.8142, 0.6658], ["O", 0.849, 0.7431, 0.9596], ["O", 0.1229, 0.7765, 0.7508], ["O", 0.0416, 0.4979, 0.6499], ["Al", 0.4876, 0.6579, 0.6631], ["Al", 0.5919, 0.7242, 0.7857], ["O", 0.4298, 0.9977, 0.8639], ["Al", 0.2193, 0.2689, 0.9255], ["Al", 0.7145, 0.3693, 0.7208], ["O", 0.3473, 0.7239, 0.7415], ["O", 0.5869, 0.4795, 0.8571], ["O", 0.6453, 0.6793, 0.9065], ["Sc", 0.3002, 0.4298, 0.7874], ["O", 0.9928, 0.0309, 0.9616], ["O", 0.573, 0.5098, 0.9612], ["O", 0.6287, 0.6916, 0.7493], ["Al", 0.0005, 0.6092, 0.7261], ["Al", 0.9925, 0.4914, 0.8461], ["O", 0.2021, 0.022, 0.7592], ["O", 0.8713, 0.8163, 0.8605], ["Al", 0.0178, 0.9056, 0.9367], ["Al", 0.2341, 0.7528, 0.8315], ["Al", 0.7552, 0.8403, 0.8866], ["O", 0.7575, 0.4892, 0.8029], ["O", 0.9582, 0.9672, 0.6529], ["Al", 0.9211, 0.0953, 0.9351], ["O", 0.0122, 0.4705, 0.9609], ["Al", 0.18, 0.6403, 0.6688], ["Al", 0.4598, 0.8019, 0.9436], ["O", 0.2576, 0.0944, 0.6536], ["O", 0.3571, 0.7326, 0.852], ["Al", 0.766, 0.42, 0.8872], ["O", 0.6569, 0.449, 0.9105], ["O", 0.4016, 0.3683, 0.9174], ["O", 0.6086, 0.7882, 0.9591], ["O", 0.0419, 0.2283, 0.9106], ["Al", 0.4293, 0.8239, 0.7768], ["O", 0.993, 0.5163, 0.7599], ["O", 0.5154, 0.0488, 0.6494], ["O", 0.9538, 0.0444, 0.8152], ["Al", 0.1787, 0.4951, 0.9487], ["Al", 0.3123, 0.574, 0.721], ["Al", 0.1223, 0.2525, 0.7384], ["O", 0.8027, 0.6615, 0.6499], ["Al", 0.537, 0.0388, 0.7216], ["Al", 0.9881, 0.7521, 0.8735], ["O", 0.7025, 0.7161, 0.8123], ["Al", 0.2734, 0.8259, 0.7297], ["O", 0.387, 0.5092, 0.8734], ["O", 0.1897, 0.5069, 0.6927], ["Sc", 0.0185, 0.3289, 0.6799], ["Al", 0.6565, 0.1951, 0.6644], ["Al", 0.4901, 0.8756, 0.8717], ["O", 0.1079, 0.2541, 0.6498], ["Sc", 0.8247, 0.051, 0.7633], ["Al", 0.2835, 0.0168, 0.8468], ["O", 0.8843, 0.3745, 0.908], ["O", 0.1524, 0.8357, 0.8528], ["O", 0.8987, 0.6981, 0.7347], ["O", 0.3572, 0.1832, 0.8635], ["O", 0.8183, 0.2062, 0.6539], ["O", 0.9476, 0.974, 0.7535], ["Al", 0.6595, 0.4983, 0.6629], ["O", 0.9525, 0.2391, 0.7366], ["Al", 0.8462, 0.338, 0.9451]]}, "definitions": "The barrier for holes is the channel's valence edge less the insulator's, and that for electrons is the insulator's conduction edge less the channel's. By our own rule, the glass's valence edge passes over one filled level for every 20 anions, which in oxides usually puts it 0.2 to 0.7 eV under the highest, and with nitrogen can put it further. Its conduction edge passes over up to as many empty levels that are spread over fewer than ten atoms.", "run_times": ["r²SCAN and HSE06 on the channel's crystal (4 atoms): 11 s on 16 vCPUs (Intel Xeon).", "melt, quench and vibrations of the glass with PET-MAD, 6 runs (125 atoms): 1,288 to 2,532 s each on 4 vCPUs (AMD EPYC, Intel Xeon).", "r²SCAN relaxation of the glass in the DFT code, 6 runs (125 atoms): 91 to 264 s each on 16 vCPUs (AMD EPYC).", "levels of the glass in the DFT code, once with HSE06 and twice with dielectric-dependent PBE0, 6 runs (125 atoms): 146 to 462 s each on 16 vCPUs (AMD EPYC, Intel Xeon).", "melt and quench of the insulator on the channel with PET-MAD, 10 runs (302 atoms): 1,386 to 2,720 s each on 16 vCPUs (AMD EPYC).", "r²SCAN relaxation of the stack in the DFT code, 10 runs (392 atoms): 270 to 1,560 s each on 16 vCPUs (AMD EPYC, Intel Xeon)."]}